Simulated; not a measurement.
{"formula": "BaLa2Ag2Sn2", "space_group": "R-3m", "property": "Bader charges", "method": {"name": "r²SCAN, with Bader's analysis of the density", "program": "our DFT code", "known_error": "In our tests on over 100 crystals, our DFT code's and VASP's mean charges of an element differed by 0.01 e in the median, and by about 0.3 e at most, in perchlorates, where our DFT code's match a calculation with all the electrons."}, "notes": ["A Bader charge is not an oxidation state: in a salt it's usually smaller, and in an alloy it also counts how the atoms share the space.", "Our own script averages the atoms' charges, and gives any maximum of the density on a bond between two like atoms of a non-metal or metalloid to those atoms.", "Electrons between the atoms, as in an electride, count as an atom's unless the density has a maximum there.", "The values leave out spin–orbit coupling."], "caution": "The crystal's structure or ground state is in some doubt; see the notes after the results.", "structure": {"cell": {"a": 4.946, "c": 29.792}, "sites": [["Ba", "3a", 0, 0, 0], ["La", "6c", 0, 0, 0.14], ["Ag", "6c", 0, 0, 0.4336], ["Sn", "6c", 0, 0, 0.2553]], "relaxed_in": "r²SCAN", "starting_structure": "a calculated one from the Alexandria database"}, "values": {"mean_charges_e": {"Ba": 1.31, "La": 1.11, "Ag": -0.77, "Sn": -1.0}, "mean_basin_volumes_Å3": {"Ba": 31.7, "La": 24.0, "Ag": 27.4, "Sn": 37.9}}, "ground_state": {"method": "r²SCAN", "program": "our DFT code", "energy_above_hull_meV_per_atom": 105, "magnetic_order": "none"}, "notes_on_the_results": {"notes": ["The remaining notes are on the crystal's structure and ground state.", "The ground state's bands, in r²SCAN, touch or overlap only slightly, and that functional can close a real gap."]}, "run_times": {"this_property": ["Our DFT code, r²SCAN single point with Bader charges (7 atoms, 400 k-points): 24 s on 4 vCPUs (Intel Xeon)."]}}